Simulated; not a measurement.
{"formula": "SrNH", "space_group": "Pnma", "property": "refractive index and optical absorption", "method": {"name": "r²SCAN by independent particles, moved to HSE06's gap, without excitons, local fields, phonons or spin–orbit coupling", "program": "dft", "known_error": "In our tests on 54 crystals with direct gaps over 1.2 eV, it missed the refractive index measured below the gap by 3% on average, while Abbe numbers were about a quarter too high, and absorption near the edge was often only half the measured."}, "notes": ["The onsets share the error of HSE06's gap. In our tests on 150 semiconductors to which it gave 1 to 4 eV, HSE06 missed the measured gap by 0.3 eV on average, and was up to about 1 eV too narrow in ionic ones.", "The remaining notes are on the crystal's structure and ground state.", "The gap in r²SCAN is typically 20 to 30% too narrow, by our tests."], "caution": "The crystal's structure or ground state is in some doubt; see the notes after the results.", "structure": {"cell": {"a": 7.535, "b": 3.945, "c": 5.6}, "sites": [["Sr", "4c", 0.1472, 0.25, 0.1918], ["N", "4c", 0.1156, 0.25, 0.7371], ["H", "4c", 0.018, 0.25, 0.6084]], "relaxed_in": "r²SCAN", "starting_structure": "a calculated one from the Materials Project"}, "values": {"refractive_index_at_long_wavelengths": 2.01, "electronic_permittivity": 4.03, "refractive_index_at_589_nm": 2.08, "refractive_index_at_589_nm_by_polarisation": {"along a": 2.03, "along b": 2.11, "along c": 2.11}, "birefringence_at_long_wavelengths": 0.068, "birefringence_at_589_nm": 0.084, "abbe_number": 17, "onset_of_direct_absorption_at_1_per_μm_eV": 3.48, "onset_above_band_gap_eV": 0.31, "onset_of_direct_absorption_at_10_per_μm_eV": 3.8, "direct_absorption_at_589_nm_per_μm": 0, "efficiency_of_an_ideal_solar_cell_0.5_μm_thick_by_direct_absorption_percent": 1.3}, "ground_state": {"method": "r²SCAN", "program": "dft", "energy_above_hull_meV_per_atom": 0, "magnetic_order": "none"}, "notes_on_the_results": {"notes": ["Every transition is moved up by 0.72 eV, which makes the least direct gap 3.19 eV, as in HSE06. That is also its band gap, to within 0.02 eV.", "The transition across r²SCAN's least direct gap, at Γ, is forbidden or nearly so: its Kane energy 2|p|²/m is under 0.01 eV. The first transition at that point whose mean Kane energy is 1 eV or more lies 0.28 eV higher.", "Some polarisation reaches 1 per μm at 3.45 eV, and at 3.58 eV all of them do, a spread of 0.13 eV. By axis, it is first reached at 3.51 eV along a, 3.45 eV along b and 3.58 eV along c.", "Up to 10 eV, the mean ε₂, smoothed, has peaks of 3.7 at 6.5 eV and 4.6 at 9.4 eV.", "Sunlight (AM1.5G) offers 1.1 mA/cm² above the band gap of 3.17 eV, of which a film 500 nm thick on a mirror, with no reflection at its front, absorbs 0.5. With only the radiative loss of a perfect absorber with that gap, a film's efficiency would be 1.3%.", "The remaining notes are on the crystal's structure and ground state.", "Learned potentials relaxed some other structures of this formula and put them higher, and DFT didn't calculate them, so one may still be lower."]}, "run_times": {"this_property": ["HSE06 single point with band energies (12 atoms, 64 k-points, bands at 1 k-point): 13 s on 16 vCPUs (AMD EPYC).", "r²SCAN single point with independent-particle optics, 2 runs (12 atoms, 96 k-points): 10 s (1 k-point for the optics, 38 empty bands) and 2.5 min (57 empty bands) on 4 vCPUs (AMD EPYC).", "Together these used 14 vCPU-minutes."]}}